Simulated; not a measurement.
{"formula": "Tb2Ni2Zn", "space_group": "Immm", "property": "electric field gradients and quadrupole couplings", "method": {"name": "r²SCAN", "program": "our DFT code", "known_error": "In our tests on 74 crystals, 83 quadrupole couplings of various elements lay typically 10% from the measured ones, and within 25% four times in five, though small ones can be far off."}, "notes": ["The gradients are for atoms at rest. Vzz is the tensor's principal value of largest size. A coupling is the size of eQVzz/h, for the isotope's tabulated quadrupole moment Q (Stone, IAEA, INDC(NDS)-0833, 2021).", "The gradient at Ni is less sure than the known error says. In our repeats of gradients over 0.3 × 10²¹ V/m² that passed our other checks, our DFT code's and VASP's sizes differed by over a quarter at 17 of 48 sites of Ni and 12 of 44 of Ir, against 4% of all others.", "In our tests on five metals of lanthanides with 4f in the core, each relaxed in both codes, our DFT code's and VASP's gradients at atoms other than the lanthanide and Pt differed by up to a quarter, and small ones and their asymmetries by more.", "Any hyperfine field from the 4f moments of Tb is left out.", "The remaining notes are on the crystal's structure and ground state.", "Tb is calculated as trivalent, with its 4f electrons held in the core, so their moment and levels are left out. Its PAW file is pslibrary's, regenerated with an added f projector that was set by agreement with VASP."], "caution": "Some of these results are doubtful; see the notes after them.", "values": {"sites": {"Tb": {"Vzz_1e21_V_per_m2": null}, "Ni": {"Vzz_1e21_V_per_m2": 5.77, "asymmetry": 0.17, "isotope": "61Ni", "quadrupole_coupling_size_MHz": 22.6, "highest_NQR_line_MHz": 11.4}, "Zn": {"Vzz_1e21_V_per_m2": 7.55, "asymmetry": 0.61, "Vzz_axis": "along c", "isotope": "67Zn", "quadrupole_coupling_size_MHz": 22.3, "highest_NQR_line_MHz": 6.28}}}, "structure": {"cell": {"a": 4.225, "b": 5.325, "c": 8.07}, "sites": [["Tb", "4i", 0, 0, 0.298], ["Ni", "4g", 0, 0.2677, 0], ["Zn", "2b", 0, 0.5, 0.5]], "relaxed_in": "r²SCAN", "starting_structure": "a calculated one from the Materials Project"}, "ground_state": {"method": "r²SCAN", "program": "our DFT code", "energy_above_hull_meV_per_atom": 0, "magnetic_order_without_4f_moments": "none"}, "notes_on_the_results": {"notes": ["In 10²¹ V/m², Vzz comes out as +8.64 (asymmetry 0.12) at Tb. That isn't given as a value, since the 4f electrons are frozen as a round shell, which leaves out their own gradient.", "At Ni, a coarser mesh of k-points may change the gradient by up to a quarter, or by 0.04 × 10²¹ V/m² where it is small.", "The remaining notes are on the crystal's structure and ground state.", "Learned potentials relaxed some other structures of this formula and put them higher, and DFT didn't calculate them, so one may still be lower."]}, "run_times": {"this_property": ["Our DFT code, r²SCAN single point with electric field gradients (5 atoms, 4,608 k-points): 20 s on 16 vCPUs (AMD EPYC).", "Our DFT code, r²SCAN single point with electric field gradients (5 atoms, 2,025 k-points): 38 s on 4 vCPUs (AMD EPYC).", "Together these used 7.9 vCPU-minutes."]}}